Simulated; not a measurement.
{"formula": "BaAg2SiSe4", "space_group": "I222", "property": "lattice thermal conductivity", "of": {"temperature_K": 300}, "method": {"name": "the phonons' Boltzmann equation with three-phonon, four-phonon and isotope scattering, and wave-like tunnelling between branches, on forces from r²SCAN+rVV10", "program": "The DFT code, phono3py 4.13 and FourPhonon 1.3, with our own scripts for the force constants", "known_error": "In our tests near 300 K, some in PBEsol, crystals that were too anharmonic for this method or had imaginary modes came out at 0.3 to 4 times the measured value."}, "notes": ["The crystal is taken as perfectly ordered, and any mixing of its elements on one kind of site, as in a solid solution, would usually lower the conductivity, and greatly if their masses differ widely.", "Wavevectors q are in the reciprocal axes of the conventional cell.", "The remaining notes are on the crystal's structure and ground state.", "r²SCAN+rVV10 puts Cu's and Ag's filled d levels too high, so such a compound's gap is typically 0.6 to 1.1 eV too narrow, and can close."], "caution": "Some of these results are doubtful; see the notes after them.", "structure": {"cell": {"a": 7.004, "b": 7.204, "c": 8.172}, "sites": [["Ag", "4i", 0, 0, 0.3116], ["Ba", "2b", 0.5, 0, 0], ["Si", "2d", 0, 0.5, 0], ["Se", "8k", 0.1869, 0.3115, 0.8436]], "relaxed_in": "r²SCAN+rVV10", "starting_structure": "a calculated one, made by putting other elements into a structure from the Materials Project or the Crystallography Open Database and relaxing it with the learned potential PET-OMat"}, "values": {"conductivity_W_per_m_K": null}, "ground_state": {"method": "r²SCAN+rVV10", "program": "dft", "energy_above_hull_meV_per_atom": 0, "magnetic_order": "none"}, "notes_on_the_results": {"notes": ["The conductivity isn't settled, since at 300 K the calculated widths of its phonons are on average 10.3% of their frequencies, and we trust this perturbation theory only up to 8%. Without four-phonon scattering, whose calculated rates are unsure once they are so high, the mean width would be 4.0%. The fitted force constants give no imaginary phonon.", "The solution itself came to 0.63 W/(m K), as a mean over directions. That and the figures below may be far off, and count as no values. In our tests, crystals that were too anharmonic mostly came out at 0.4 to 0.9 times their measured conductivities, but CuI at 4 times. The force constants were fitted to the forces in 178 randomly displaced supercells, with Born charges found by perturbation theory with r²SCAN.", "By direction, the solution came to 0.88 W/(m K) along a, 0.47 along b and 0.53 along c.", "The heat capacity is 1.52 MJ/(m³ K). In displacements as large as classical thermal motion's, the cubic forces are 21% of the harmonic ones. The strongest bonds set that figure, which says little of a loosely held atom. Over all the modes, most of which carry little heat, the phonons' widths are on average 10.3% of their frequencies, and would be 4.0% without four-phonon scattering. Four-phonon collisions make 26% of the scattering of those that carry the heat.", "Half of the heat is carried by phonons below 26 cm⁻¹, and nine tenths below 125, in a spectrum that reaches 428 and whose widest gap runs from 228 to 401. Half is carried by free paths of over 10 nm, in modes that hold 0.73% of the heat capacity. Half is carried by phonons that are faster than 1.5 km/s, and half by those that live longer than 6.2 ps. These medians follow whichever modes still carry the heat, so more scattering can raise them.", "By frequency, in steps of 20 cm⁻¹ from zero, the shares of the heat are 30, 34, 6, 10, 4, 4, 5 and 3%, with 4% above 160. By branch, counted from the lowest at each wavevector, the first 6 carry 19, 27, 19, 1, 1 and 2%, and the other 18 together 32%.", "These are the 8 modes with the largest shares of the heat on this mesh of 1,458 wavevectors, each with its number of equivalent wavevectors, its frequency, speed and lifetime, and their joint share: branch 3 at q = (1/9, 0, 0), ×2, 22 cm⁻¹, 4.0 km/s, 21 ps, 4.0%; branch 3 at q = (1/9, 0, 1/9), ×4, 25 cm⁻¹, 3.6 km/s, 14 ps, 3.4%; branch 3 at q = (0, 0, 1/9), ×2, 14 cm⁻¹, 2.9 km/s, 31 ps, 2.5%; branch 2 at q = (1/9, 1/9, 1/9), ×8, 16 cm⁻¹, 1.7 km/s, 22 ps, 2.2%; branch 2 at q = (0, 0, 1/9), ×2, 8 cm⁻¹, 1.6 km/s, 85 ps, 2.2%; branch 3 at q = (1/9, 1/9, 0), ×4, 28 cm⁻¹, 3.7 km/s, 6.7 ps, 1.8%; branch 3 at q = (1/9, 1/9, 1/9), ×8, 31 cm⁻¹, 3.4 km/s, 4.6 ps, 1.8%; branch 2 at q = (1/9, 1/9, 0), ×4, 13 cm⁻¹, 1.7 km/s, 32 ps, 1.8%. The modes nearest Γ also stand for the longer waves that the mesh misses, so their shares, and those of the lowest frequencies, depend on the mesh. The four-phonon rates are sampled at random, so the lifetime and share of a mode that is scattered mostly that way can be far off.", "It would be 36% higher without four-phonon scattering, 3% higher with one isotope of each element, and the same by relaxation times. Tunnelling between modes gives 28% of it, or 0.17 W/(m K), which is left out of the shares of the heat above. Our own correction for the longest sound waves, which phono3py's mesh samples poorly, gives 9% of the conductivity. In grains of 100 nm, whose walls scatter every phonon, it is 0.55 W/(m K), or 87% as much. That includes 0.18 W/(m K) of tunnelling, which was calculated again with the walls' scattering added to the modes' widths. Of the heat in those grains, tunnelling aside, half is carried below 31 cm⁻¹ and nine tenths below 132, and the lowest three branches carry 57%. With tunnelling, the conductivity within such a grain is 0.77 W/(m K) along a, 0.42 along b and 0.45 along c. Tunnelling isn't calculated again for the mean values without four-phonon scattering and with one isotope of each element, but is held at 0.17 W/(m K).", "By the fitted force constants, the lowest optical mode at Γ is 35 cm⁻¹, with 41% of its kinetic energy on Ba, 35% on Se and 24% on Ag; and the lowest mode of the waves that double the cell, at the zone-boundary point q = (0, 0, 1), is 29 cm⁻¹, moving the atoms mostly along c, with 100% of its kinetic energy on Ag. Under 40 cm⁻¹ the fit can be off by tens of cm⁻¹, and can hide a weak instability. A mode can be low because its atoms are heavy, so these shares needn't show which atom is held most loosely.", "At 300 K its phonons are strongly damped. Heat then also shifts their frequencies, which is left out, and can change the value by a third or more.", "A separate calculation of its harmonic spectrum, by frozen waves, found no imaginary mode at its own wavevectors."]}, "run_times": {"this_property": ["Drawing of randomly displaced supercells: 2 s on 4 vCPUs (AMD EPYC).", "r²SCAN+rVV10 single point, 138 runs: from 6 s (40 atoms, 6 k-points) to 20 s (40 atoms, 16 k-points) on 16 vCPUs (AMD EPYC), summing to 28 min.", "r²SCAN+rVV10 single point, 44 runs (24 atoms): from 19 s (9 k-points) to 28 s (12 k-points) on 4 vCPUs (AMD EPYC), summing to 17 min.", "r²SCAN DFPT permittivity and Born charges with their ground state (8 atoms, 108 k-points, further k-points of its own for the field's response): 34 s on 16 vCPUs (AMD EPYC).", "phono3py and FourPhonon, phonon Boltzmann transport with three-phonon scattering and randomly sampled four-phonon processes, after a fit of force constants to given forces (8 atoms, 1,458 three-phonon q-points): 4.3 min on 16 vCPUs (Intel Xeon).", "Together these used 9.8 vCPU-hours."]}}